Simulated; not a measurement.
{"property": "binding energies and charge levels of a defect pair", "host": "bixbyite Y₂O₃", "formula": "Y2O3", "space_group": "Ia-3", "defect": "N on a site of O next to an interstitial H", "symbol": "N_O–H_i", "method": "The defects' values and the gaps are calculated by DFT, and not measured. The main ones are the hybrid HSE06's, with PBE0's and r²SCAN's beside them where those were obtained. The program is the DFT code, a plane-wave PAW code, at 420 eV, with one mean-value k-point in each supercell. In every functional the cell is held at r²SCAN's lattice, and the host's sites and the distances between them are r²SCAN's. At each charge r²SCAN relaxed many starts in the small cell (sites, bonds made or broken, spins and random moves), and the best of those in the main cell. HSE06 then relaxed the best few at the charges that might be stable, with further starts where a carrier might settle on one atom. PBE0, whose gap is wider, relaxed HSE06's lowest states again. Charged cells have Kumagai and Oba's correction (Phys. Rev. B 89, 195205), by our own code, with the static permittivity. Band edges are the perfect crystal's in the same functional, a hybrid's from a coarse mesh plus r²SCAN's change to a fine one, and they aren't shifted to the measured gap. As a check of the size, r²SCAN's lowest structures were relaxed again in the large cell. There is no spin–orbit coupling, dispersion term or vibrational energy. Each run's spin is collinear and fixed. Open shells with no net spin were tried only on dangling bonds in a covalent crystal, or where some moments had turned over by themselves. Holes on separate anions were mostly tried only with parallel spins, so their net spin is undecided.", "known_error": "Against 60 measured levels of pairs, most of them in Si and none a deep one in an oxide, this method's HSE06 missed by 0.09 eV on average and by at most 0.42, so close levels or spins may be in the wrong order, and 14 of the 60 came out metastable or at or beyond a band's edge. Against 18 measured binding energies HSE06 missed by 0.21 eV on average and by at most 0.74, nearly always binding too strongly. Other functionals' values weren't checked against measurements. Levels in wide-gap oxides and nitrides are probably less sure, since they move with the share of exact exchange. The large cell moved about 95% of r²SCAN's levels and bindings by 0.09 eV or less, though it tends to move a layered host's further. Searching 61 defects again, with three times the random moves, found a lower state in HSE06 for 5 of them, by 0.2 to 0.5 eV, and at 7 of 183 stable charges.", "definitions": "The two parts are nearest neighbours of their kinds of site, and an interstitial lies beside its partner or on an atom beside it. A binding energy is the separate parts' energy less the pair's, so it's positive where they attract. At a fixed charge the parts share it in the cheapest way that their counted states allow, which may leave a hole (h⁺) or an electron (e⁻) to the crystal. At a given Fermi level each has its own stable charge, and electrons come and go at that level. A neutral defect is the lowest of its neutral state and its charged ones with their carriers given to the crystal, at the band's edge or self-trapped. Each charge has the lowest sites, shape and spin that were found for it, so a level may join states on unlike sites. Levels are thermodynamic. Stable charges, structures and unlabelled values are HSE06's. A level at or just beyond an edge is of a localised state, and may lie inside the real gap, above all where HSE06's is too narrow. Another functional's values are for the same charges, from its own valence band, and may lie outside its own gap. They're left out where no such state was obtained in it, or its lowest isn't counted. A state isn't counted if a carrier has over 30% of its weight spread on the far half of the atoms, so shallow, hydrogen-like levels are missing, and such a donor or acceptor shows as charged across the gap. Nor is one in which the host breaks down at an extreme charge, by joining its anions with more holes than the parts bring or by further atoms leaving their sites, though most that have a milder charge's shape do count, as do most pairs with v_O at +2. Such states weren't searched in full. A state's energy is its cell's less the perfect cell's, with its electrons exchanged at the valence band's top and no reservoir for its atoms. Its nearest atoms are in Å from its middle. An atom's moment is the spin in its share of the cell, which can be a neighbour's dangling bond's. A small v is a vacancy.", "notes_with_values_in_HSE06_unless_they_name_another_method": ["Some of these results are doubtful; see the notes after them."], "band_gap_eV": {"HSE06": 5.66, "PBE0": 6.38, "r2SCAN": 4.68}, "binding_energies": {"at_fixed_charge": [{"reaction": "N_O(+4) + H_i(+1) → N_O–H_i(+5)", "binding_eV": {"HSE06": -1.09, "PBE0": -1.1, "r2SCAN": -1.1, "r2SCAN_in_the_large_cell": -1.09}}, {"reaction": "N_O(+3) + H_i(+1) → N_O–H_i(+4)", "binding_eV": {"HSE06": -0.64, "PBE0": -0.64, "r2SCAN": -0.64, "r2SCAN_in_the_large_cell": -0.59}}, {"reaction": "N_O(+2) + H_i(+1) → N_O–H_i(+3)", "binding_eV": {"HSE06": -0.4, "PBE0": -0.38, "r2SCAN": -0.41, "r2SCAN_in_the_large_cell": -0.37}}, {"reaction": "N_O(-1) + H_i(+1) → N_O–H_i(0)", "binding_eV": {"HSE06": 1.85, "PBE0": 1.86, "r2SCAN": 1.87, "r2SCAN_in_the_large_cell": 1.86}}, {"reaction": "N_O(-1) + H_i(-1) → N_O–H_i(-2)", "binding_eV": {"HSE06": -0.24, "PBE0": -0.24, "r2SCAN": -0.23, "r2SCAN_in_the_large_cell": -0.22}}], "by_fermi_level_in_HSE06": [{"fermi_level": "the host's own trapped hole's", "reaction": "N_O(+4) + H_i(+1) → N_O–H_i(+5)", "binding_eV": {"HSE06": -1.09}}, {"fermi_level": "mid-gap", "reaction": "N_O(-1) + H_i(+1) → N_O–H_i(0)", "binding_eV": {"HSE06": 1.85}}, {"fermi_level": "the conduction band's bottom", "reaction": "N_O(-1) + H_i(-1) → N_O–H_i(-2)", "binding_eV": {"HSE06": -0.24}}], "between_neutral_defects_in_HSE06": {"binding_eV": {"HSE06": 4.6}, "with_their_carriers_in_the_crystal": []}}, "stable_charges_in_HSE06": [5, 4, 3, 0, -2], "charge_transition_levels": [{"transition": "(+5/+4)", "above_valence_band_eV": {"HSE06": 0.9, "PBE0": 1.28, "r2SCAN": -0.03, "r2SCAN_in_the_large_cell": -0.05}, "below_conduction_band_in_HSE06_eV": 4.76}, {"transition": "(+4/+3)", "above_valence_band_eV": {"HSE06": 0.97, "PBE0": 1.32, "r2SCAN": 0.23, "r2SCAN_in_the_large_cell": 0.3}, "below_conduction_band_in_HSE06_eV": 4.69}, {"transition": "(+3/0)", "above_valence_band_eV": {"HSE06": 1.25, "PBE0": 1.63, "r2SCAN": 0.41, "r2SCAN_in_the_large_cell": 0.45}, "below_conduction_band_in_HSE06_eV": 4.41}, {"transition": "(0/-2)", "above_valence_band_eV": {"HSE06": 4.53, "PBE0": 4.92, "r2SCAN": 3.71, "r2SCAN_in_the_large_cell": 3.7}, "below_conduction_band_in_HSE06_eV": 1.13}], "levels_of_metastable_charges_between": [{"transition": "(+3/+2)", "above_valence_band_eV": {"HSE06": 1.28, "r2SCAN": 0.45}, "below_conduction_band_in_HSE06_eV": 4.37}, {"transition": "(+2/+1)", "above_valence_band_eV": {"HSE06": 1.38, "r2SCAN": 0.34}, "below_conduction_band_in_HSE06_eV": 4.28}, {"transition": "(+1/0)", "above_valence_band_eV": {"HSE06": 1.08, "r2SCAN": 0.45}, "below_conduction_band_in_HSE06_eV": 4.58}, {"transition": "(0/-1)", "above_valence_band_eV": {"HSE06": 5.43, "r2SCAN": 4.64}, "below_conduction_band_in_HSE06_eV": 0.23}, {"transition": "(-1/-2)", "above_valence_band_eV": {"HSE06": 3.63, "r2SCAN": 2.79}, "below_conduction_band_in_HSE06_eV": 2.03}], "parts_alone": {"N_O": {"stable_charges_in_HSE06": [4, 2, 0, -1], "charge_transition_levels": [{"transition": "(+4/+2)", "above_valence_band_eV": {"HSE06": 1.28, "PBE0": 1.65, "r2SCAN": 0.44, "r2SCAN_in_the_large_cell": 0.49}, "below_conduction_band_in_HSE06_eV": 4.38}, {"transition": "(+2/0)", "above_valence_band_eV": {"HSE06": 1.78, "PBE0": 2.15, "r2SCAN": 0.91, "r2SCAN_in_the_large_cell": 0.94}, "below_conduction_band_in_HSE06_eV": 3.88}, {"transition": "(0/-1)", "above_valence_band_eV": {"HSE06": 2.44, "PBE0": 2.83, "r2SCAN": 1.71, "r2SCAN_in_the_large_cell": 1.71}, "below_conduction_band_in_HSE06_eV": 3.22}], "levels_of_metastable_charges_between": [{"transition": "(+4/+3)", "above_valence_band_eV": {"HSE06": 1.36, "PBE0": 1.73, "r2SCAN": 0.43, "r2SCAN_in_the_large_cell": 0.46}, "below_conduction_band_in_HSE06_eV": 4.3}, {"transition": "(+3/+2)", "above_valence_band_eV": {"HSE06": 1.2, "PBE0": 1.58, "r2SCAN": 0.45, "r2SCAN_in_the_large_cell": 0.52}, "below_conduction_band_in_HSE06_eV": 4.46}, {"transition": "(+2/+1)", "above_valence_band_eV": {"HSE06": 2.06, "PBE0": 2.45, "r2SCAN": 1.24, "r2SCAN_in_the_large_cell": 1.27}, "below_conduction_band_in_HSE06_eV": 3.6}, {"transition": "(+1/0)", "above_valence_band_eV": {"HSE06": 1.49, "PBE0": 1.86, "r2SCAN": 0.58, "r2SCAN_in_the_large_cell": 0.61}, "below_conduction_band_in_HSE06_eV": 4.17}]}, "H_i": {"stable_charges_in_HSE06": [1, -1], "charge_transition_levels": [{"transition": "(+1/-1)", "above_valence_band_eV": {"HSE06": 3.49, "PBE0": 3.87, "r2SCAN": 2.67, "r2SCAN_in_the_large_cell": 2.66}, "below_conduction_band_in_HSE06_eV": 2.17}], "levels_of_metastable_charges_between": [{"transition": "(+1/0)", "above_valence_band_eV": {"HSE06": 5.18, "r2SCAN": 4.14}, "below_conduction_band_in_HSE06_eV": 0.47}, {"transition": "(0/-1)", "above_valence_band_eV": {"HSE06": 1.79, "r2SCAN": 1.19}, "below_conduction_band_in_HSE06_eV": 3.86}]}}, "states": [{"method": "HSE06", "charge": 5, "stable_for_fermi_levels_eV": [0.0, 0.9], "net_spin_μB": 1, "structure": "One O lies between the sites, with 1 N at 1.32 Å, 3 O at 2.20 to 2.83 Å and 3 Y at 2.35 to 2.68 Å. One N lies between the sites, with 2 O at 1.32 to 1.36 Å and 3 Y at 2.48 to 2.94 Å. One H lies between the sites, with 1 O at 0.98 Å. A 4-fold site of O is empty, 1.14 Å from the O, 2.44 Å from the N and 3.78 Å from the H. A 4-fold site of O is empty, 2.56 Å from the O, 1.67 Å from the N and 4.16 Å from the H. The two empty sites are 3.46 Å apart. Its largest moments, in μB, are 0.60 on N, 0.20 on O and 0.14 on O.", "energy_eV": {"HSE06": 162.866}, "of_which_Kumagai_Oba_correction_eV": 2.925, "nearest_atoms": ["O 0.10 -0.76 0.03", "N -0.62 0.13 -0.63", "H 2.06 1.64 -0.09", "O 2.68 0.95 0.24", "O 0.06 0.54 -1.74", "O 0.88 3.06 0.42", "Y 1.79 2.01 2.21", "Y 2.09 -0.87 -1.22", "Y -1.23 -0.74 1.99", "Y -0.92 -3.01 -1.02", "Y -0.80 2.58 -0.97", "Y -3.61 -0.80 -1.01", "Y -3.62 2.08 1.48", "Y 1.98 -3.51 1.49", "O 0.37 -4.36 0.19", "Y 4.59 1.71 -1.02", "O -2.08 3.42 0.58", "O -4.72 0.38 0.56", "O -2.42 0.79 2.88", "O -2.35 -2.05 0.48", "O 3.20 -2.05 0.16", "O 3.32 3.27 -2.00", "O 0.75 -2.17 -2.34", "O 3.18 0.42 -2.51", "O -2.15 -1.75 -2.46", "O 0.44 0.29 2.92"], "next_state_found": {"method": "HSE06", "higher_by_eV": {"HSE06": 0.66}, "net_spin_μB": 1, "structure": "One H lies between the sites, with 1 O at 1.00 Å. One N lies between the sites, with 2 O at 1.34 to 1.35 Å and 3 Y at 2.39 to 2.83 Å. A 4-fold site of O is empty, 2.97 Å from the H and 2.98 Å from the N. Those two atoms are 4.99 Å apart. Its largest moments, in μB, are 0.57 on N, 0.18 on O and 0.17 on O."}}, {"method": "HSE06", "charge": 4, "stable_for_fermi_levels_eV": [0.9, 0.97], "net_spin_μB": 2, "structure": "One H lies between the sites, with 1 O at 0.99 Å. One N lies between the sites, with 1 O at 1.25 Å and 3 Y at 2.45 to 2.73 Å. A 4-fold site of O is empty, 2.87 Å from the H and 1.14 Å from the N. Those two atoms are 3.78 Å apart. Of the host's other atoms, these have drawn apart: Y–O from 2.33 to 3.33 Å. Its largest moments, in μB, are 1.29 on N and 0.54 on O.", "energy_eV": {"HSE06": 163.766}, "of_which_Kumagai_Oba_correction_eV": 1.956, "nearest_atoms": ["H 0.61 -1.14 1.78", "N -0.12 0.92 -1.29", "O -0.02 -0.43 2.07", "O -0.24 1.77 -2.21", "O 1.84 -2.45 2.35", "Y 0.92 -1.45 4.14", "Y -2.51 1.27 -1.67", "Y 1.06 1.42 1.05", "Y 1.04 -1.54 -1.42", "Y -1.96 -1.20 1.03", "O -0.56 -2.48 -0.11", "O 2.27 -0.12 -0.07", "O -3.35 -0.25 -0.39", "O 1.98 -0.25 -2.97", "O 2.00 2.79 -0.35", "Y 0.88 -4.06 1.01", "Y 3.56 -1.73 1.00"], "next_state_found": {"method": "HSE06", "higher_by_eV": {"HSE06": 0.5}, "net_spin_μB": 0, "structure": "One O lies between the sites, with 1 N at 1.44 Å, 3 Y at 2.26 to 2.57 Å and 3 O at 2.30 to 2.83 Å. One H lies between the sites, with 1 O at 0.99 Å. One N lies between the sites, with 2 O at 1.44 to 1.47 Å and 6 Y at 2.47 to 3.02 Å. A 4-fold site of O is empty, 1.18 Å from the O, 4.95 Å from the H and 2.59 Å from the N. A 4-fold site of O is empty, 2.47 Å from the O, 2.87 Å from the H and 1.60 Å from the N. The two empty sites are 3.46 Å apart."}}, {"method": "HSE06", "charge": 3, "stable_for_fermi_levels_eV": [0.97, 1.25], "net_spin_μB": 1, "structure": "One H lies between the sites, with 1 O at 0.98 Å. One N lies between the sites, with 1 O at 1.37 Å and 3 Y at 2.30 to 2.62 Å. A 4-fold site of O is empty, 2.88 Å from the H and 1.00 Å from the N. Those two atoms are 3.68 Å apart. Of the host's other atoms, these have drawn apart: Y–O from 2.33 to 3.29 Å. Its largest moments, in μB, are 0.69 on N and 0.24 on O.", "energy_eV": {"HSE06": 164.732}, "of_which_Kumagai_Oba_correction_eV": 1.086, "nearest_atoms": ["H 0.65 -1.11 1.75", "N -0.18 0.89 -1.23", "O 0.02 -0.41 2.03", "O -0.25 1.81 -2.24", "O 1.87 -2.44 2.32", "Y -2.39 1.27 -1.71", "Y 0.95 -1.43 4.10", "Y 1.03 -1.43 -1.43", "Y 1.05 1.43 0.91", "Y -1.93 -1.15 0.96", "O -0.55 -2.49 -0.12", "O 2.38 -0.10 -0.07", "O -3.36 -0.24 -0.42", "Y 0.91 -4.03 0.96", "O 2.04 -0.25 -2.99", "O 2.06 2.83 -0.41", "Y 3.59 -1.72 0.96"], "next_state_found": {"method": "HSE06", "higher_by_eV": {"HSE06": 0.47}, "net_spin_μB": 1, "structure": "One N lies between the sites, with 1 H at 1.04 Å, 1 O at 1.34 Å and 3 Y at 2.38 to 2.97 Å. One H lies between the sites, with 1 N at 1.04 Å and 2 O at 1.81 to 1.89 Å. A 4-fold site of O is empty, 1.42 Å from the N and 1.94 Å from the H. Those two atoms are 1.04 Å apart. Its largest moments, in μB, are 0.60 on N and 0.28 on O."}}, {"method": "HSE06", "charge": 2, "stable_for_fermi_levels_eV": null, "net_spin_μB": 0, "structure": "One N lies between the sites, with 1 H at 1.02 Å, 1 O at 1.50 Å and 4 Y at 2.29 to 3.02 Å. One H lies between the sites, with 1 N at 1.02 Å and 2 O at 1.94 to 1.97 Å. A 4-fold site of O is empty, 1.36 Å from the N and 1.80 Å from the H. Those two atoms are 1.02 Å apart.", "energy_eV": {"HSE06": 166.017}, "of_which_Kumagai_Oba_correction_eV": 0.491}, {"method": "HSE06", "charge": 1, "stable_for_fermi_levels_eV": null, "net_spin_μB": 1, "structure": "One N lies on a 4-fold site of O, with 1 H at 1.03 Å, 4 Y at 2.40 to 2.61 Å and 5 O at 2.72 to 3.06 Å. One H lies between the sites, with 1 N at 1.03 Å, 1 O at 2.05 Å and 1 Y at 2.43 Å. Those two atoms are 1.03 Å apart. Its largest moments, in μB, are 0.72 on N and 0.12 on O.", "energy_eV": {"HSE06": 167.392}, "of_which_Kumagai_Oba_correction_eV": 0.13}, {"method": "HSE06", "charge": 0, "stable_for_fermi_levels_eV": [1.25, 4.53], "net_spin_μB": 0, "structure": "One N lies on a 4-fold site of O, with 1 H at 1.03 Å, 4 Y at 2.31 to 2.39 Å and 2 O at 2.96 to 2.99 Å. One H lies between the sites, with 1 N at 1.03 Å, 1 O at 2.18 Å and 3 Y at 2.35 to 2.50 Å. Those two atoms are 1.03 Å apart.", "energy_eV": {"HSE06": 168.468}, "of_which_Kumagai_Oba_correction_eV": 0, "nearest_atoms": ["N -0.33 0.25 0.30", "H 0.33 -0.25 -0.30", "O 1.89 0.31 -1.72", "Y 0.77 2.02 -0.70", "Y 0.41 -1.14 2.03", "Y -1.97 -1.14 -0.67", "Y -1.87 1.55 1.60", "O 2.01 -2.14 0.81", "O -0.54 -2.14 -2.16", "O -0.87 -2.63 0.71", "O -0.87 0.38 3.24", "O -0.52 3.20 0.80", "O -3.29 -0.05 0.81", "Y 3.39 -1.08 -0.68"]}, {"method": "HSE06", "charge": -1, "stable_for_fermi_levels_eV": null, "net_spin_μB": 1, "structure": "One N lies on a 4-fold site of O, with 1 H at 1.03 Å, 4 Y at 2.32 to 2.43 Å and 1 O at 2.96 Å. One H lies between the sites, with 1 N at 1.03 Å, 2 O at 2.22 to 2.60 Å and 3 Y at 2.37 to 2.53 Å. Those two atoms are 1.03 Å apart. Its largest moments, in μB, are 0.16 on Y.", "energy_eV": {"HSE06": 173.9}, "of_which_Kumagai_Oba_correction_eV": 0.085}, {"method": "HSE06", "charge": -2, "stable_for_fermi_levels_eV": [4.53, 5.66], "net_spin_μB": 0, "structure": "One H lies between the sites, with 4 Y at 2.30 to 2.32 Å and 6 O at 2.53 to 2.61 Å. One N lies on a 4-fold site of O, with 4 Y at 2.21 to 2.30 Å. Those two atoms are 3.74 Å apart.", "energy_eV": {"HSE06": 177.531}, "of_which_Kumagai_Oba_correction_eV": 0.44, "nearest_atoms": ["H 1.40 0.03 1.24", "N -1.40 -0.03 -1.24", "Y -2.45 -1.14 0.36", "Y 0.17 -0.80 -2.61", "Y -2.41 1.44 -2.57", "Y 0.27 -1.44 2.59", "Y -0.11 1.35 0.07", "Y 2.76 -1.08 -0.26", "Y 2.73 1.38 2.56", "O 1.86 -2.45 1.29", "O 1.50 0.50 -1.26", "O -1.10 0.09 1.74", "O 1.34 0.09 3.83", "O 4.00 -0.02 1.28", "O 1.46 2.64 1.18", "O -0.96 2.90 -1.58", "O -1.08 0.45 -4.17", "O -3.55 -2.37 -1.23"], "next_state_found": {"method": "HSE06", "higher_by_eV": {"HSE06": 0.03}, "net_spin_μB": 0, "structure": "One H lies between the sites, with 4 Y at 2.30 to 2.34 Å and 6 O at 2.54 to 2.60 Å. One N lies on a 4-fold site of O, with 4 Y at 2.20 to 2.32 Å. Those two atoms are 4.06 Å apart."}}, {"method": "HSE06", "charge": -3, "stable_for_fermi_levels_eV": null, "net_spin_μB": 1, "structure": "One N lies on a 4-fold site of O, with 4 Y at 2.20 to 2.30 Å. One H lies between the sites, with 4 Y at 2.29 to 2.40 Å and 6 O at 2.53 to 2.61 Å. Those two atoms are 4.62 Å apart. Its largest moments, in μB, are 0.14 on Y.", "energy_eV": {"HSE06": 183.461}, "of_which_Kumagai_Oba_correction_eV": 0.901}], "search": {"charges_tried": [-4, -3, -2, -1, 0, 1, 2, 3, 4, 5, 6, 7, 8], "r2SCAN_relaxations_in_the_small_cell": 835, "r2SCAN_relaxations_in_the_main_cell": 81, "HSE06_relaxations": 36}, "host_crystal": {"lattice": "relaxed in r²SCAN", "primitive_cell_Å": ["5.3046 5.3046 5.3046", "5.3046 -5.3046 -5.3046", "-5.3046 5.3046 -5.3046"], "atoms_Å": ["Y 0.0000 0.0000 0.0000", "Y 0.0000 5.3046 0.0000", "Y 0.0000 0.0000 -5.3046", "Y 5.3046 0.0000 0.0000", "Y -2.3069 5.3046 -2.6523", "Y 7.6115 0.0000 -2.6523", "Y 2.3069 0.0000 -2.6523", "Y 2.9977 5.3046 -2.6523", "Y 2.6523 2.9977 0.0000", "Y 2.6523 2.3069 -5.3046", "Y 7.9569 2.3069 0.0000", "Y -2.6523 2.9977 -5.3046", "Y 0.0000 2.6523 -7.6115", "Y 5.3046 2.6523 2.3069", "Y 5.3046 2.6523 -2.9977", "Y 0.0000 2.6523 -2.3069", "O 1.0434 1.4936 -3.9266", "O 4.2612 3.8110 -1.3780", "O -1.0434 3.8110 -3.9266", "O 6.3480 1.4936 -1.3780", "O 1.0434 9.1156 -1.3780", "O 4.2612 -3.8110 -3.9266", "O -1.0434 6.7981 -1.3780", "O 6.3480 -1.4936 -3.9266", "O 1.3780 6.3480 -3.8110", "O 3.9266 -1.0434 -1.4936", "O 1.3780 4.2612 -1.4936", "O 3.9266 1.0434 -3.8110", "O 3.9266 6.3480 3.8110", "O 1.3780 -1.0434 -9.1156", "O 3.9266 4.2612 1.4936", "O 1.3780 1.0434 -6.7981", "O 1.4936 6.6826 1.0434", "O 3.8110 -1.3780 -6.3480", "O 3.8110 6.6826 -1.0434", "O 1.4936 -1.3780 -4.2612", "O 3.8110 3.9266 -4.2612", "O 1.4936 1.3780 -1.0434", "O 1.4936 3.9266 -6.3480", "O 3.8110 1.3780 1.0434"], "static_permittivity_in_r2SCAN_xx_yy_zz": [12.8, 12.8, 12.8], "supercells": {"small": {"atoms": 80, "nearest_image_Å": 10.6}, "main": {"atoms": 160, "nearest_image_Å": 15, "matrix": [[-1, 1, 0], [0, -1, 1], [1, 2, 1]], "k_point": [-0.02, -0.23, -0.25]}, "large": {"atoms": 320, "nearest_image_Å": 18.4}}}, "notes_on_the_results": {"notes_with_values_in_HSE06_unless_they_name_another_method": ["N_O–H_i(+5) has more of the host's atoms off their sites than at 0, so its further carriers may be held by the rearranged host as much as by the defect.", "N_O–H_i(+5) has a charge correction of 2.9 eV, so its energy is less sure.", "In HSE06 the host traps a hole by itself, 0.13 eV from the band's edge, so a further one that a defect holds no more than 0.05 eV deeper isn't counted."]}, "run_times": ["search of many r²SCAN relaxations, four at a time, in the small cell, 16 runs (80 to 81 atoms): 1,040 to 3,780 s each on 16 vCPUs (AMD EPYC).", "r²SCAN relaxation, in the main cell, 82 runs: 56 to 648 s each on 8 vCPUs (AMD EPYC, Intel Xeon).", "HSE06 band edges, in the primitive cell (40 atoms): 18 s on 32 vCPUs (AMD EPYC).", "r²SCAN band edges, in the primitive cell, 2 runs (40 atoms): 7 to 10 s each on 32 vCPUs (AMD EPYC).", "HSE06 relaxation, in the main cell, 37 runs: 6 to 30 s each on one H100.", "r²SCAN relaxation, in the large cell, 6 runs: 5 to 15 s each on one H100.", "PBE0 relaxation, in the main cell, 6 runs: 6 to 17 s each on one H100.", "PBE0 band edges, in the primitive cell (40 atoms): 13 s on 32 vCPUs (AMD EPYC)."]}